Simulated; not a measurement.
{"formula": "PrAs", "space_group": "Fm-3m", "property": "the band gap in LAK, TASK, mTASK or HLE17, semilocal stand-ins for a hybrid", "method": {"name": "a meta-GGA made for gaps, starting from the crystal as relaxed in r²SCAN+rVV10", "program": "VASP 6.6.1", "settings": {"functional": "TASK"}, "run_in": "TASK", "in_general": "Each meta-GGA is self-consistent on the ground state's structure and magnetic order, without spin–orbit coupling. In our tests against measured gaps, mean errors for s–p semiconductors and wide-gap insulators were: TASK +0.1 and −0.5 eV, mTASK +0.4 and +0.5, LAK −0.2 and −2.4, HLE17 −0.3 and −1.7, and r²SCAN −0.6 and −2.5. All were low for oxides with empty d shells, and TASK averaged −0.7 in oxides and fluorides. VASP gives the levels, and our own scripts find the band edges. Any check in GPAW calls Libxc through a wrapper of our own for LAK and HLE17, and makes some of its PAW files afresh.", "caveats": ["Our PAW files hold the 4f electrons of Pr in the core, as those of a trivalent ion, so its 4f moments and levels are left out unless a method treats that shell by name."]}, "values": {"band_gap_in_TASK_in_eV": 0, "excess_of_the_least_direct_gap_over_the_band_gap_in_TASK_in_eV": null}, "structure": {"cell": {"a": 6.068}, "sites": [["Pr", "4a", 0, 0, 0], ["As", "4b", 0.5, 0.5, 0.5]], "relaxed_in": "r²SCAN+rVV10", "starting_structure": "a measured one from the Crystallography Open Database"}, "notes_on_the_results": {"notes": ["Band gap in TASK, by VASP, on the structure that r²SCAN+rVV10 gave: none, as the valence and conduction bands overlap, by at least 0.15 eV. The valence bands' top is at Γ, and the conduction bands' bottom at X.", "Band gap in r²SCAN+rVV10 itself, by our DFT code in the ground state: none, as the valence and conduction bands overlap, by at least 0.66 eV. The valence bands' top is at Γ, and the conduction bands' bottom at X."]}, "run_times": {"this_calculation": ["VASP, TASK ground state and band-edge search (2 atoms, 7×7×7 k-mesh): 43 s on 16 vCPUs (AMD EPYC)."]}}